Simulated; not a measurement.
{"formula": "LuWO4Cl", "space_group": "P-1", "property": "Bader charges", "method": {"name": "r²SCAN, with Bader's analysis of the density", "program": "our DFT code", "known_error": "In our tests on over 100 crystals, our DFT code's and VASP's mean charges of an element differed by 0.01 e in the median, and by about 0.3 e at most, in perchlorates, where our DFT code's match a calculation with all the electrons."}, "notes": ["Sites are numbered by element in the order of the structure's list, and are given only where an element's atoms differ by 0.05 e or more.", "A Bader charge is not an oxidation state: in a salt it's usually smaller, and in an alloy it also counts how the atoms share the space.", "Our own script averages the atoms' charges, and gives any maximum of the density on a bond between two like atoms of a non-metal or metalloid to those atoms.", "The values leave out spin–orbit coupling.", "The remaining notes are on the crystal's structure and ground state.", "In a wide-gap oxide of Ti, V, Nb, Ta, Mo or W, the gap in r²SCAN is typically 0 to 15% below the measured edge of absorption, by our tests."], "values": {"mean_charges_e": {"Lu": 2.29, "W": 3.01, "O": -1.14, "Cl": -0.75}, "charges_of_unlike_sites_e": {"O1": -1.12, "O2": -1.1, "O3": -1.13, "O4": -1.21}, "mean_basin_volumes_Å3": {"Lu": 12.1, "W": 11.1, "O": 15.8, "Cl": 29.9}}, "structure": {"cell": {"a": 5.891, "b": 6.51, "c": 6.862, "alpha": 73.56, "beta": 76.96, "gamma": 70.64}, "sites": [["Lu", "2i", 0.2422, 0.2008, 0.3679], ["W", "2i", 0.3814, 0.3561, 0.7644], ["O", "2i", 0.0909, 0.5218, 0.701], ["O", "2i", 0.3594, 0.252, 0.0319], ["O", "2i", 0.4182, 0.4749, 0.3116], ["O", "2i", 0.4746, 0.1294, 0.6313], ["Cl", "2i", -0.0015, 0.0329, 0.7293]], "relaxed_in": "r²SCAN", "starting_structure": "a calculated one from the Materials Project"}, "ground_state": {"method": "r²SCAN", "program": "our DFT code", "energy_above_hull_meV_per_atom": 0, "magnetic_order": "none"}, "run_times": {"this_property": ["Our DFT code, r²SCAN single point with Bader charges (14 atoms, 192 k-points): 18 s on 16 vCPUs (AMD EPYC)."]}}